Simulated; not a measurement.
{"material": "amorphous SiO₂/largely crystalline HfO₂ with an oxide layer of Ra", "family": "dipole layers between amorphous silica and largely crystalline hafnia", "design": {"dopant": "Ra", "codopant": null, "share": 50}, "added_cations_1e14_per_cm2": {"Ra": 7.26}, "method": "Learned potentials made this structure. NEP89 quenched the two films, and PET-MAD relaxed them, and then, with every mass set to 25 u, melted the middle of the stack at 5000 K, held it at 3200 K for 4.5 ps, cooled it to 1400 K in 9 ps and then to 100 K, and relaxed it. r²SCAN at 500 eV (PAW, Γ point, dipole correction) then relaxed it for up to 12 steps, towards 0.12 eV/Å. Atoms tagged 0 stayed where the potentials put them, and those tagged 2 moved as one body. The undoped stacks' and crystalline oxides' values were calculated beforehand in the DFT code, with the same PAW files. A threshold shift is the vacuum step of a blank, which is the same stack with a layer of HfO₂, less this stack's.", "check_against_measurements": "This method missed its check: for six elements, differences between mean shifts were 0.32 V off, where 0.25 was allowed and predicting no change gives 0.44. That supports a large change's direction, and not its size. The other quantities are unchecked. No measured shift was compared for Ra.", "limits": "There is no silicon channel, gate metal or fixed charge, and the layer was put at the interface by hand. The potentials have no explicit long-range electrostatics. PET-MAD's energies favour large dipoles more than r²SCAN's do, so it probably exaggerates differences between layers. The slab's free faces can set its gap. The melt's height is fixed by an assumed volume for each oxide, which the added thickness mostly repeats.", "note": "This is one small glass. Its step scatters from glass to glass by 0.6 to 1.2 V, depending on the layer, so only the mean of many is a prediction. A state's shares are as the DFT code divides it among the atoms, and another division would give other shares.", "zero_of_the_shifts": "The blank only adds HfO₂ to HfO₂, which should shift nothing, yet its vacuum step lies 0.26 ± 0.05 V from that of the stack with no layer, for an unknown cause. So the zero of these shifts is unsure by about that much, and those from the blank were mostly more negative than the measured ones.", "threshold_shift_of_all_cells_V": {"mean": -1.057, "standard_error": 0.083, "cells": 127, "mean_from_the_stack_with_no_layer": -0.793}, "r2SCAN": {"vacuum_step_hafnia_less_silica_eV": 0.968, "slab_gap_eV": 3.06, "highest_filled_state_shares": {"O": 0.95, "Si": 0.0, "Hf": 0.04, "Ra": 0.0}, "lowest_empty_state_shares": {"O": 0.62, "Si": 0.36, "Hf": 0.01, "Ra": 0.02}, "threshold_shift_V": -2.587, "largest_force_left_eV_per_angstrom": 0.107, "dopants": {"Ra": {"effective_coordination_number": 6.25, "oxygen_bond_angstrom": 2.821, "share_of_its_oxygens_on_Si": 0.4, "share_of_its_oxygens_on_Hf": 0.74}}, "Si_O_Si_bridges": 42, "oxygens_on_one_Si": 13, "O_O_bonds": 0}, "structure_from_the_learned_potentials": {"cell_angstrom": [10.5, 10.5, 30.0], "elements": "O O O O O O Si Si O Si Si O Si Si O O O Si O O O O O Si O Si O O O O O O Si O O Si Si Si O Si O O O O Si O O O Si O O Si Si Si O Si O O O Si O Si O O O Si O O O Si O O O Hf O Hf O O Hf O O O O O Hf Hf O O O O O O Hf O Hf O O O O Hf O O O O O O Hf Hf Hf Hf O O Hf O O O Hf Hf O O O Hf O O O Hf Hf Hf O Hf O O O Hf Hf O O Hf O O O O O Hf Ra O Ra O O O Ra Ra O Ra O Ra Ra O Ra O", "tags": "0100101101011100000011111000011001011101100101010000111000100011111111112112211222121222121121121111222111121211222221222121222221211211121121111111111111111111", "positions_angstrom": [[6.141, 8.973, 7.347], [9.998, 8.229, 12.086], [9.391, 1.949, 9.107], [10.166, 5.298, 6.301], [0.933, 7.751, 9.903], [6.963, 2.756, 8.46], [8.357, 3.203, 9.19], [0.954, 0.282, 14.918], [1.742, 6.793, 5.529], [4.363, 8.72, 10.552], [8.683, 5.002, 6.907], [9.178, 0.501, 11.226], [1.303, 3.441, 14.624], [3.868, 0.395, 14.566], [5.403, 3.307, 6.502], [3.148, 7.397, 7.706], [1.824, 9.548, 8.03], [3.17, 6.574, 6.301], [3.683, 3.306, 8.48], [4.172, 9.455, 9.096], [5.46, 9.394, 11.423], [1.95, 4.392, 15.718], [8.051, 3.533, 10.757], [3.488, 3.694, 10.049], [4.659, 7.027, 10.312], [0.199, 6.823, 6.052], [8.494, 9.266, 6.623], [4.538, 7.1, 5.573], [6.724, 8.22, 5.052], [2.375, 4.756, 10.449], [2.929, 8.278, 11.36], [7.877, 6.436, 6.686], [0.592, 8.653, 8.617], [2.435, 10.073, 14.81], [10.077, 9.801, 9.101], [9.068, 0.418, 9.558], [1.098, 8.312, 11.423], [7.604, 8.754, 18.306], [7.638, 0.006, 8.861], [7.975, 5.036, 11.433], [4.225, 6.091, 13.158], [3.407, 5.007, 6.553], [8.854, 4.558, 8.481], [9.471, 6.41, 14.093], [5.357, 8.448, 5.99], [9.461, 5.646, 11.565], [4.016, 9.436, 6.332], [3.474, 1.09, 13.067], [8.147, 7.855, 5.841], [7.968, 3.675, 6.222], [6.979, 1.038, 6.514], [7.304, 10.127, 7.335], [2.503, 2.153, 12.314], [5.571, 5.724, 9.916], [7.308, 4.921, 12.888], [4.506, 4.257, 7.468], [0.11, 7.644, 7.453], [5.345, 5.358, 8.382], [1.172, 9.937, 11.439], [3.329, 9.028, 7.781], [9.567, 7.525, 5.073], [6.842, 2.643, 6.85], [1.267, 6.788, 12.381], [10.413, 0.161, 13.649], [3.365, 2.358, 10.951], [0.11, 0.458, 12.07], [4.856, 4.463, 10.7], [0.245, 10.027, 16.116], [7.066, 5.945, 10.426], [10.075, 6.698, 12.655], [0.952, 1.841, 11.959], [7.307, 2.636, 14.488], [10.215, 3.525, 24.946], [1.524, 1.15, 20.809], [10.46, 10.138, 21.237], [10.213, 10.215, 23.421], [4.963, 9.097, 23.134], [6.61, 5.098, 21.334], [6.612, 5.358, 17.699], [4.962, 6.375, 22.934], [4.964, 3.845, 23.124], [6.711, 3.526, 24.944], [3.387, 5.15, 21.322], [8.463, 9.1, 23.128], [8.44, 4.214, 14.463], [6.713, 4.964, 23.414], [10.216, 6.331, 24.886], [10.211, 1.082, 24.898], [10.086, 4.88, 21.232], [1.462, 9.095, 23.129], [8.139, 4.994, 16.221], [5.178, 9.99, 14.418], [1.462, 7.623, 24.518], [3.11, 10.39, 21.261], [4.957, 6.537, 20.832], [8.464, 3.85, 23.132], [6.03, 9.108, 18.516], [9.789, 7.533, 20.791], [1.341, 0.698, 18.847], [4.982, 9.847, 20.284], [4.971, 1.124, 22.937], [8.463, 6.378, 22.932], [3.21, 8.771, 24.948], [6.638, 7.646, 20.866], [2.395, 2.875, 20.417], [4.613, 0.791, 19.071], [3.132, 6.2, 11.686], [1.463, 2.376, 24.523], [8.179, 6.351, 20.695], [4.962, 7.624, 24.521], [6.664, 10.451, 21.284], [1.273, 1.864, 15.168], [10.215, 4.962, 23.415], [3.214, 6.329, 24.89], [1.468, 6.372, 22.932], [10.211, 8.772, 24.945], [3.213, 10.209, 23.42], [8.546, 0.622, 20.853], [6.712, 6.332, 24.889], [6.713, 8.773, 24.947], [8.464, 1.13, 22.937], [1.473, 4.748, 20.567], [1.465, 3.843, 23.128], [5.096, 5.852, 18.961], [3.214, 3.523, 24.945], [3.214, 4.961, 23.415], [8.462, 7.628, 24.516], [4.965, 2.378, 24.519], [3.216, 1.081, 24.889], [9.379, 3.199, 19.264], [1.459, 1.123, 22.94], [7.966, 7.187, 18.569], [5.714, 3.665, 17.369], [6.713, 10.216, 23.422], [10.236, 10.388, 17.982], [10.124, 2.073, 20.739], [1.673, 6.503, 19.661], [8.464, 2.377, 24.523], [0.678, 8.68, 18.643], [2.359, 3.456, 13.3], [6.718, 1.083, 24.897], [8.161, 4.815, 19.117], [5.708, 6.509, 16.264], [1.01, 8.194, 20.524], [2.757, 2.584, 17.68], [7.712, 2.061, 19.812], [6.75, 1.324, 16.891], [9.491, 1.794, 17.803], [8.553, 9.832, 19.198], [8.145, 9.169, 16.822], [10.399, 6.307, 17.249], [7.057, 8.028, 14.602], [3.876, 8.128, 20.175], [5.312, 2.867, 20.608], [0.628, 4.149, 18.756], [6.312, 1.188, 12.242], [4.781, 4.276, 14.79], [4.146, 1.59, 15.597], [3.77, 7.856, 17.502], [10.31, 3.712, 14.137]]}, "structure_after_r2SCAN": {"cell_angstrom": [10.5, 10.5, 30.0], "elements": "O O O O O O Si Si O Si Si O Si Si O O O Si O O O O O Si O Si O O O O O O Si O O Si Si Si O Si O O O O Si O O O Si O O Si Si Si O Si O O O Si O Si O O O Si O O O Si O O O Hf O Hf O O Hf O O O O O Hf Hf O O O O O O Hf O Hf O O O O Hf O O O O O O Hf Hf Hf Hf O O Hf O O O Hf Hf O O O Hf O O O Hf Hf Hf O Hf O O O Hf Hf O O Hf O O O O O Hf Ra O Ra O O O Ra Ra O Ra O Ra Ra O Ra O", "tags": "0100101101011100000011111000011001011101100101010000111000100011111111112112211222121222121121121111222111121211222221222121222221211211121121111111111111111111", "positions_angstrom": [[6.141, 8.973, 7.347], [9.861, 8.236, 11.976], [9.391, 1.949, 9.107], [10.166, 5.298, 6.301], [0.917, 7.751, 9.897], [6.963, 2.756, 8.46], [8.353, 3.206, 9.216], [0.631, 0.292, 14.936], [1.742, 6.793, 5.529], [4.326, 8.681, 10.562], [8.683, 5.002, 6.907], [9.06, 0.461, 11.202], [0.982, 3.468, 14.629], [3.527, 0.402, 14.567], [5.403, 3.307, 6.502], [3.148, 7.397, 7.706], [1.824, 9.548, 8.03], [3.17, 6.574, 6.301], [3.683, 3.306, 8.48], [4.172, 9.455, 9.096], [5.439, 9.312, 11.439], [1.638, 4.37, 15.751], [8.037, 3.538, 10.769], [3.43, 3.732, 10.046], [4.597, 6.992, 10.31], [0.199, 6.823, 6.052], [8.494, 9.266, 6.623], [4.538, 7.1, 5.573], [6.724, 8.22, 5.052], [2.379, 4.887, 10.357], [2.878, 8.298, 11.344], [7.877, 6.436, 6.686], [0.592, 8.653, 8.617], [2.092, 10.068, 14.719], [10.077, 9.801, 9.101], [9.054, 0.414, 9.561], [0.987, 8.317, 11.435], [6.998, 8.694, 18.39], [7.638, 0.006, 8.861], [7.926, 5.037, 11.462], [4.182, 6.092, 13.153], [3.407, 5.007, 6.553], [8.854, 4.558, 8.481], [9.279, 6.559, 14.127], [5.357, 8.448, 5.99], [9.401, 5.665, 11.608], [4.016, 9.436, 6.332], [3.272, 1.203, 13.09], [8.147, 7.855, 5.841], [7.968, 3.675, 6.222], [6.979, 1.038, 6.514], [7.304, 10.127, 7.335], [2.273, 2.224, 12.325], [5.525, 5.694, 9.944], [7.182, 4.946, 12.872], [4.506, 4.257, 7.468], [0.11, 7.644, 7.453], [5.345, 5.358, 8.382], [1.087, 9.932, 11.512], [3.329, 9.028, 7.781], [9.567, 7.525, 5.073], [6.842, 2.643, 6.85], [1.163, 6.886, 12.458], [10.134, 0.144, 13.633], [3.131, 2.438, 10.954], [-0.042, 0.428, 12.088], [4.84, 4.399, 10.679], [-0.088, 10.125, 16.168], [7.03, 5.929, 10.415], [9.921, 6.772, 12.71], [0.749, 1.832, 11.938], [6.982, 2.62, 14.51], [9.49, 3.414, 25.037], [0.808, 1.045, 20.885], [9.739, 10.044, 21.348], [9.488, 10.104, 23.511], [4.239, 8.986, 23.224], [5.925, 4.993, 21.42], [6.014, 5.326, 17.79], [4.238, 6.264, 23.025], [4.239, 3.734, 23.215], [5.987, 3.415, 25.034], [2.681, 5.057, 21.397], [7.738, 8.989, 23.218], [8.076, 4.189, 14.541], [5.989, 4.853, 23.505], [9.491, 6.22, 24.976], [9.486, 0.971, 24.988], [9.387, 4.789, 21.334], [0.738, 8.984, 23.22], [7.519, 5.132, 16.141], [4.851, 10.018, 14.407], [0.738, 7.512, 24.608], [2.378, 10.244, 21.333], [4.278, 6.41, 20.923], [7.74, 3.739, 23.222], [5.417, 9.045, 18.539], [9.081, 7.454, 20.929], [0.574, 0.609, 18.946], [4.305, 9.722, 20.342], [4.246, 1.013, 23.027], [7.739, 6.267, 23.022], [2.486, 8.66, 25.039], [5.939, 7.55, 20.964], [1.692, 2.757, 20.515], [3.915, 0.656, 19.137], [3.022, 6.247, 11.746], [0.739, 2.265, 24.613], [7.492, 6.257, 20.79], [4.238, 7.513, 24.611], [5.946, 10.369, 21.37], [0.95, 1.88, 15.111], [9.491, 4.851, 23.505], [2.489, 6.218, 24.98], [0.743, 6.262, 23.022], [9.487, 8.662, 25.035], [2.489, 10.098, 23.51], [7.826, 0.559, 20.935], [5.988, 6.221, 24.979], [5.989, 8.662, 25.037], [7.74, 1.019, 23.027], [0.76, 4.648, 20.645], [0.741, 3.732, 23.218], [4.488, 5.74, 19.055], [2.49, 3.412, 25.036], [2.49, 4.85, 23.506], [7.738, 7.517, 24.607], [4.24, 2.267, 24.609], [2.491, 0.97, 24.98], [8.701, 3.08, 19.307], [0.735, 1.012, 23.03], [7.308, 7.129, 18.679], [5.203, 3.608, 17.442], [5.989, 10.105, 23.512], [9.535, 10.308, 17.944], [9.411, 1.988, 20.82], [0.942, 6.43, 19.765], [7.739, 2.266, 24.614], [-0.099, 8.597, 18.698], [2.038, 3.537, 13.28], [5.993, 0.972, 24.988], [7.582, 4.765, 19.15], [5.069, 6.432, 16.378], [0.27, 8.152, 20.579], [2.135, 2.431, 17.774], [7.007, 1.996, 19.88], [6.029, 1.13, 17.158], [8.78, 1.714, 17.816], [7.878, 9.796, 19.296], [7.686, 9.099, 16.948], [9.721, 6.273, 17.442], [6.381, 7.731, 14.589], [3.229, 8.0, 20.226], [4.542, 2.805, 20.685], [-0.032, 4.03, 18.842], [6.196, 1.069, 12.468], [4.399, 4.12, 14.942], [3.704, 1.516, 15.691], [3.092, 7.597, 17.637], [9.975, 3.764, 14.187]]}, "run_times": ["melt and quench of 2 cells with the learned potential PET-MAD, 64 runs (160 atoms): 1,939 to 7,159 s each on 4 vCPUs (AMD EPYC, Intel Xeon).", "r²SCAN relaxation, 127 runs (160 atoms): 325 to 2,593 s each on 16 vCPUs (AMD EPYC, Intel Xeon).", "HSE06 single point, 4 runs (160 atoms): 514 to 801 s each on 16 vCPUs (AMD EPYC, Intel Xeon)."]}